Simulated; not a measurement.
{"formula": "Ru5Al4Ge", "space_group": "P4/mmm", "property": "electric field gradients and quadrupole couplings", "method": {"name": "r²SCAN", "program": "dft", "known_error": "In our tests on 74 crystals, 83 quadrupole couplings of various elements lay typically 10% from the measured ones, and within 25% four times in five, though small ones can be far off."}, "notes": ["The gradients are for atoms at rest. Vzz is the tensor's principal value of largest size. A coupling is the size of eQVzz/h, for the isotope's tabulated quadrupole moment Q (Stone, IAEA, INDC(NDS)-0833, 2021). A site's number counts its element's sites in the structure's order."], "caution": "Some of these results are doubtful; see the notes after them.", "values": {"sites": {"Ru1": {"Vzz_1e21_V_per_m2": null}, "Ru2": {"Vzz_1e21_V_per_m2": 0.51, "asymmetry": 0.0, "isotope": "101Ru", "quadrupole_coupling_size_MHz": 5.71, "highest_NQR_line_MHz": 1.71}, "Ru3": {"Vzz_1e21_V_per_m2": -1.55, "asymmetry": 0.0, "isotope": "101Ru", "quadrupole_coupling_size_MHz": 17.3, "highest_NQR_line_MHz": 5.18}, "Al1": {"Vzz_1e21_V_per_m2": -0.01}, "Al2": {"Vzz_1e21_V_per_m2": 0.33, "asymmetry": 0.0, "Vzz_axis": "along c", "isotope": "27Al", "quadrupole_coupling_size_MHz": 1.19, "highest_NQR_line_MHz": 0.356}, "Ge": {"Vzz_1e21_V_per_m2": -1.44, "asymmetry": 0.0, "isotope": "73Ge", "quadrupole_coupling_size_MHz": 6.82, "highest_NQR_line_MHz": 1.14}}}, "structure": {"cell": {"a": 2.987, "c": 14.906}, "sites": [["Ru", "1a", 0, 0, 0], ["Ru", "2g", 0, 0, 0.1999], ["Ru", "2g", 0, 0, 0.4029], ["Al", "2h", 0.5, 0.5, 0.0995], ["Al", "2h", 0.5, 0.5, 0.2974], ["Ge", "1d", 0.5, 0.5, 0.5]], "relaxed_in": "r²SCAN", "starting_structure": "a calculated one from the Alexandria database"}, "ground_state": {"method": "r²SCAN", "program": "dft", "energy_above_hull_meV_per_atom": 21, "magnetic_order": "none"}, "notes_on_the_results": {"notes": ["In 10²¹ V/m², Vzz comes out as +0.05 (asymmetry 0.00) at Ru1. That isn't given as a value, since it changes much with the k-points.", "At Al1, a coarser mesh of k-points changes the gradient by 121%.", "By Löwdin's projections, Al1's p orbital along the axis of Vzz holds 0.71 electrons, and the two across it 0.71 each on average; Al2's p orbital along the axis of Vzz holds 0.70 electrons, and the two across it 0.71 each on average. These counts move charge from anions to cations, so they compare only between sites with like neighbours, and to about 0.03 electron. In our tests an imbalance of under 0.2 electron followed the gradient poorly.", "At Ru2, Ru3 and Ge, a coarser mesh of k-points may change the gradient by up to a quarter, or by 0.04 × 10²¹ V/m² where it is small.", "At Al1 the asymmetry comes out as 0.00, with Vzz along c, and 27Al's coupling and highest NQR line as 0.022 and 0.007 MHz. Only Vzz is given as a value, and it shows only that the gradient is near zero, since in a metal so small a one may be mostly the k-mesh's noise."]}, "run_times": {"this_property": ["r²SCAN single point with electric field gradients (10 atoms, 2,888 k-points): 14 s on 16 vCPUs (AMD EPYC).", "r²SCAN single point with electric field gradients (10 atoms, 1,350 k-points): 27 s on 4 vCPUs (AMD EPYC).", "r²SCAN single point (10 atoms, 676 k-points): 21 s on 4 vCPUs (AMD EPYC).", "Together these used 6.9 vCPU-minutes."]}}